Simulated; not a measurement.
{"formula": "CoO(SO4)", "space_group": "C2/c", "property": "orbital make-up of the electronic states", "method": {"name": "r²SCAN+U (U = 2.3 eV on Co), with Löwdin's projections of the states", "program": "our DFT code", "known_error": "In our tests on eleven compounds of Cr to Ni, VASP's U, which acts on other orbitals than our DFT code's, gave the d states 1 to 9 points more of the valence edge, in one made the lowest empty state another band's, and moved the d states' centre up by up to 0.4 eV and the anion's p down by up to 0.6 in the five where those were compared, while another choice of orbitals often changes a share by 10 to 60% of itself."}, "notes": ["Our DFT code projects the states on free atoms' orbitals, made orthogonal by Löwdin's method, and our own script averages over energy, so counts and shares are approximate.", "A shell's centre is the mean energy of the middle 80% of its filled states, over all its element's atoms, and its marks are the means around their 10% and 90% points. Its count includes its share of the bonds, so a formally empty shell has one too.", "What a shell has below the lowest energy that is counted, as in the 2s bands of N, O and F, is left out, so its count can be short.", "Energies are from the valence-band top, and states are counted down to −12 eV. A shell may have gaps between its marks, so its centre is a mean and needn't be a level. Weight in a distant band can pull a mark far out, and the centre too.", "The U lowers the filled states of the shell that it acts on and raises the empty ones, so these figures depend on its size.", "The shares of the highest filled and the lowest empty state are means over any states that are degenerate with them. Those within 0.3 eV can differ, since a flatter band nearby can outweigh that state.", "The rest of the states lies in shells that aren't named, such as most elements' outer s, or in no orbital, as between the atoms. Most metals' empty p shells aren't projected on, so their neighbours' counts and shares take in part of that weight.", "The remaining notes are on the crystal's structure and ground state.", "In our tests on oxides, the gap in r²SCAN with a U missed measured ones by 0.5 eV on average, and was about as often too wide as too narrow.", "r²SCAN+U can choose the wrong magnetic order, or give one to a crystal that really has none."], "caution": "The crystal's structure or ground state is in some doubt; see the notes after the results.", "structure": {"cell": {"a": 6.743, "b": 7.872, "c": 6.551, "beta": 113.26}, "sites": [["Co", "4a", 0, 0, 0], ["S", "4e", 0, 0.3285, 0.25], ["O", "4e", 0, 0.921, 0.25], ["O", "8f", 0.1042, 0.2172, 0.1339], ["O", "8f", 0.1704, 0.432, 0.4088]], "relaxed_in": "r²SCAN+U (U = 2.3 eV on Co)", "starting_structure": "a calculated one from the Alexandria database"}, "values": {"filled_shells": {"Co 3d": {"electrons_per_atom": 6.8, "centre_eV": -4.47, "lower_mark_eV": -7.2, "upper_mark_eV": -1.5}, "S 3p": {"electrons_per_atom": 1.2, "centre_eV": -6.32, "lower_mark_eV": -7.6, "upper_mark_eV": -3.0}, "O 2p": {"electrons_per_atom": 4.8, "centre_eV": -3.08, "lower_mark_eV": -7.3, "upper_mark_eV": -0.6}}, "shares_within_0.3_eV_of_the_valence_band_top_percent": {"O 2p": 91, "Co 3d": 7, "the rest": 1}, "shares_within_0.3_eV_of_the_conduction_band_bottom_percent": {"O 2p": 51, "Co 3d": 44, "the rest": 4}, "shares_of_the_highest_filled_state_percent": {"O 2p": 86, "Co 3d": 12, "the rest": 2}, "shares_of_the_lowest_empty_state_percent": {"Co 3d": 50, "O 2p": 46, "the rest": 4}}, "ground_state": {"method": "r²SCAN+U", "program": "our DFT code", "energy_above_hull_meV_per_atom": 207, "magnetic_order": "antiferromagnetic"}, "notes_on_the_results": {"notes": ["The remaining notes are on the crystal's structure and ground state.", "Against the structure on which the magnetic orders were first compared, the lowest one's relaxation strains the crystal by up to 1.1%.", "The electrons with a U may settle in several states, and this is the lowest that a search found in this cell."]}, "run_times": {"this_property": ["Our DFT code, r²SCAN+U single point with density of states (28 atoms, 180 k-points, 567-point k-mesh for the density of states, spin-polarised): 1.7 min on 16 vCPUs (AMD EPYC)."]}}